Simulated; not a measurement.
{"material": "P-6m2 TaN(10-10) on P6₃/mmc Ru(10-10)", "family": "joints between two conductors", "design": {"substrate": "Ru", "film": "TaN P-6m2", "fit": 1}, "method": "One abrupt interface between two stoichiometric slabs in vacuum, at 0 K, with the film strained to the substrate. Indices are on the axes of each space group's standard setting. Each crystal was relaxed beforehand in r²SCAN+rVV10 in VASP. The learned potential PET-MAD ranked its faces and endings, and with D3 chose the arrangement, and but for magnetic metals and some other magnets set the film's thinning and inner displacements and each slab's far face, which DFT holds as they are. r²SCAN+rVV10 in our DFT code (PAW, 480 eV, dipole correction) relaxed up to 6 Å on each side of the interface, and the same atoms of each slab alone, for up to three pairs of endings. The values are those of the pair with the highest work of separation less the cost of its two cuts, which is the potential's less what the bare slabs gain in DFT.", "check_against_measurements": {"summary": "The works were compared with published values for 30 pairs. The 6 pairs of solid elements, whose values rest on estimated surface energies, were 0.27 J/m² off (root mean square), but the 24 of a metal on a carbide, nitride or boride, mostly measured as liquid drops and then raised by 28% (the median by which the solid metals' calculated surface energies exceed their liquids' measured surface tensions), were 1.3 J/m² too high on average, and their differences hardly beat predicting none (1.15 against 1.26 J/m²). The work functions of 41 faces, nearly all of elements, were 0.31 eV off, and 0.11 eV too low on average. Works between other compounds, and the distance, are unchecked. About a fifth of the library was added after this comparison: most of its magnets, ordered alloys and semimetals, every crystal of over 24 atoms, and those with Pr, Nd or a noble gas.", "properties": {"work of separation": {"bar": "missed, with an error in a change of 1.18 J/m², against a bar of 0.45 and 1.44 for predicting no change", "least_change_taken_as_resolved": "1.45 J/m²"}, "contact potential": {"bar": "missed, with an error in a change of 0.41 eV, against a bar of 0.30 and 0.82 for predicting no change", "least_change_taken_as_resolved": "0.45 eV"}}}, "warnings": ["Nothing tests how far the two crystals would react in time, or whether this interface could be grown. Other faces, endings or oxygen contents can give very different values."], "substrate": {"formula": "Ru", "space_group": "P6_3/mmc", "lattice_lengths_A": [2.699, 2.699, 4.267], "face": "(10-10)", "cells_in_the_ending": 1, "outer_planes_before_relaxing": "Ru, Ru at 0.8 Å, Ru at 2.3 Å", "bare_work_function_eV": 4.83}, "film": {"formula": "TaN", "space_group": "P-6m2", "lattice_lengths_A": [2.931, 2.931, 2.881], "face": "(10-10)", "cells_in_the_ending": 1, "outer_planes_before_relaxing": "N, Ta at 0.8 Å, N at 2.5 Å", "on_the_relaxed_bare_face": "each element's outermost atom lies at a depth of 0.0 Å for N and 0.6 Å for Ta", "note": "The lattice lengths are the unstrained crystal's, and the bare levels the strained film's.", "bare_work_function_eV": 5.43}, "fit": "4 cells of TaN(10-10) on 3 of Ru(10-10), with [1-213] along [0001], in 34.6 Å² and 70 atoms; the film is strained by +4.0% and −1.6% in the plane and −0.2% along its normal", "values": {"work_of_separation_J_per_m2": 3.29, "shortest_distance_across_A": 2.08, "contact_potential_eV": 0.6}, "standard_errors": {}, "definitions": {"work_of_separation_J_per_m2": "The energy to part the interface into two relaxed slabs, with the film still strained.", "shortest_distance_across_A": "The shortest distance between an atom of the substrate and one of the film.", "contact_potential_eV": "The film's work function less the substrate's, on the bare faces that join."}, "search": ["the learned potential PET-MAD, with D3's dispersion, relaxed 32 placings, and has a work of separation of 3.18 J/m² for this one", "Ru ends, before relaxing and in one cell of its face, in Ru, Ru at 0.8 Å, Ru at 2.3 Å", "TaN ends, before relaxing and in one cell of its face, in N, Ta at 0.8 Å, N at 2.5 Å"], "other_endings": [], "bonding": "shortest distance across 2.08 Å (N–Ru, the film's atom first); contacts within 1.17 times their covalent radii and 0.7 Å of both atoms' shortest: N–Ru 11.6 per nm² at 2.08–2.23 Å, Ta–Ru 17.4 per nm² at 2.75–3.44 Å", "structure": {"cell_A": [[0.0, 4.267, 0.0], [-8.097, 0.0, 0.0], [0.0, 0.0, 35.84]], "symbols": "Ru Ru Ru Ru Ru Ru Ru Ru Ru Ru Ru Ru Ru Ru Ru Ru Ru Ru Ru Ru Ru Ru Ru Ru Ru Ru Ru Ru Ru Ru Ta N Ta N Ta N Ta N Ta N Ta N Ta N Ta N Ta N Ta N Ta N Ta N Ta N Ta N Ta N Ta N Ta N Ta N Ta N Ta N", "substrate_atoms": 30, "positions_from_the_learned_potential_A": [[-2.7, 3.2, 6.69], [-4.05, 1.06, 7.35], [-4.05, 3.2, 8.87], [-5.4, 1.06, 9.64], [-2.7, 3.2, 11.23], [-4.05, 1.07, 11.98], [-4.05, 3.2, 13.57], [-5.39, 1.05, 14.33], [-2.7, 3.24, 15.83], [-4.04, 1.06, 16.7], [-8.1, 3.2, 6.69], [-1.35, 1.06, 7.35], [-1.35, 3.2, 8.87], [-2.7, 1.06, 9.64], [-0.0, 3.2, 11.23], [-1.35, 1.07, 11.99], [-1.36, 3.2, 13.57], [-2.71, 1.08, 14.32], [-8.09, 3.2, 15.8], [-1.32, 1.16, 16.54], [-5.4, 3.2, 6.69], [-6.75, 1.06, 7.35], [-6.75, 3.2, 8.87], [-0.0, 1.06, 9.64], [-5.4, 3.2, 11.23], [-6.74, 1.06, 11.99], [-6.74, 3.2, 13.57], [-8.09, 1.07, 14.31], [-5.39, 3.16, 15.83], [-6.79, 0.98, 16.56], [-7.13, 2.14, 29.15], [-1.06, 2.14, 28.34], [-0.05, 1.07, 26.66], [-2.07, 1.07, 25.81], [-7.14, 2.14, 24.14], [-1.06, 2.14, 23.29], [-0.05, 1.07, 21.59], [-2.07, 1.07, 20.77], [-1.07, 0.0, 19.03], [-1.07, 2.09, 18.38], [-3.08, 2.14, 29.15], [-5.11, 2.14, 28.34], [-4.1, 1.07, 26.66], [-6.12, 1.07, 25.81], [-3.09, 2.14, 24.14], [-5.11, 2.14, 23.29], [-4.1, 1.07, 21.6], [-6.12, 1.08, 20.77], [-5.11, 4.27, 19.05], [-5.07, 2.11, 18.33], [-1.06, 0.01, 29.15], [-3.08, 0.01, 28.34], [-2.07, 3.2, 26.66], [-4.1, 3.2, 25.81], [-1.06, 0.0, 24.14], [-3.09, 0.01, 23.29], [-2.07, 3.21, 21.6], [-4.1, 3.2, 20.77], [-3.08, 2.14, 19.05], [-3.13, 0.04, 18.36], [-5.11, 0.01, 29.15], [-7.13, 0.01, 28.34], [-6.12, 3.2, 26.66], [-0.05, 3.2, 25.81], [-5.11, 0.0, 24.14], [-7.13, 0.01, 23.29], [-6.13, 3.2, 21.6], [-0.05, 3.21, 20.77], [-7.12, 2.13, 19.03], [-7.12, 0.04, 18.38]], "relaxed_positions_A": [[-2.7, 3.2, 6.69], [-4.05, 1.06, 7.35], [-4.05, 3.2, 8.87], [-5.4, 1.06, 9.64], [-2.7, 3.2, 11.23], [-4.05, 1.07, 11.99], [-4.05, 3.2, 13.58], [-5.39, 1.06, 14.33], [-2.71, 3.24, 15.83], [-4.05, 1.06, 16.68], [-8.1, 3.2, 6.69], [-1.35, 1.06, 7.35], [-1.35, 3.2, 8.87], [-2.7, 1.06, 9.64], [-0.0, 3.2, 11.23], [-1.35, 1.07, 11.99], [-1.36, 3.21, 13.58], [-2.72, 1.07, 14.33], [-8.1, 3.2, 15.84], [-1.33, 1.15, 16.56], [-5.4, 3.2, 6.69], [-6.75, 1.06, 7.35], [-6.75, 3.2, 8.87], [-0.0, 1.06, 9.64], [-5.4, 3.2, 11.23], [-6.75, 1.06, 11.99], [-6.74, 3.19, 13.58], [-8.1, 1.07, 14.33], [-5.39, 3.16, 15.83], [-6.78, 0.99, 16.57], [-7.12, 2.14, 29.16], [-1.05, 2.14, 28.35], [-0.04, 1.07, 26.67], [-2.07, 1.07, 25.82], [-7.13, 2.13, 24.14], [-1.05, 2.14, 23.3], [-0.04, 1.07, 21.61], [-2.07, 1.07, 20.78], [-1.06, 0.0, 19.05], [-1.06, 2.09, 18.4], [-3.07, 2.14, 29.16], [-5.1, 2.14, 28.35], [-4.09, 1.07, 26.67], [-6.11, 1.07, 25.82], [-3.08, 2.13, 24.14], [-5.1, 2.14, 23.3], [-4.09, 1.07, 21.62], [-6.11, 1.07, 20.77], [-5.1, 4.26, 19.07], [-5.07, 2.1, 18.37], [-1.05, 0.01, 29.16], [-3.07, 0.01, 28.35], [-2.06, 3.2, 26.67], [-4.09, 3.2, 25.82], [-1.05, 0.0, 24.14], [-3.08, 0.0, 23.3], [-2.06, 3.21, 21.61], [-4.09, 3.2, 20.76], [-3.07, 2.14, 19.07], [-3.11, 0.04, 18.38], [-5.1, 0.01, 29.16], [-7.12, 0.01, 28.35], [-6.11, 3.2, 26.67], [-0.04, 3.2, 25.82], [-5.1, 0.0, 24.14], [-7.12, 0.0, 23.3], [-6.12, 3.2, 21.61], [-0.04, 3.2, 20.77], [-7.12, 2.13, 19.05], [-7.11, 0.04, 18.39]], "largest_force_eV_per_A": 0.017}, "run_times": ["structure search with the learned potential PET-MAD and D3 (70 atoms): 79 s on 16 vCPUs (Intel Xeon).", "r²SCAN+rVV10 relaxation of a slab in our DFT code, 3 runs (30 to 70 atoms): 34 to 86 s each on 16 vCPUs (AMD EPYC).", "r²SCAN+rVV10 single point of a slab in our DFT code, 3 runs (30 to 70 atoms): 26 to 100 s each on 16 vCPUs (AMD EPYC)."]}